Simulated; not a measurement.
{"series": "Ions by the loss of OH from MCl2(OH)2, in the gas", "what_changes": "the central atom, M", "about": "These values are gathered from the members' own records, and the series may have further members that aren't given here. A pair of members is compared in the methods that have both. The methods disagree on it if two put it in opposite orders, each by more than any stated margin, and it's otherwise too close to tell if one is within that margin. Signs are counted likewise. A percentage is null where the mean size is within the margin. Agreement between methods doesn't show that they're right.", "quantities": [{"quantity": "the threshold at 0 K of dissociative attachment, with the electron on what is lost, in eV", "methods_and_checks": ["A threshold is the least energy that an electron has to bring for the parts at rest, with no barrier or resonance calculated, and a negative one means that the step gives out energy. Single points in PySCF, in a triple-zeta basis with diffuse functions (quadruple zeta for CCSD(T)), on ωB97X-D3(BJ) structures, with a shared spin–orbit shift and, unless the value is vertical, zero-point energy. A member may never have been made. Each ion has the lowest form that any start reached. Other isomers weren't searched for, and may lie lower. Thresholds of attachment aren't checked against measurements."], "members": [{"member": "e⁻ + TiCl2(OH)2 → TiCl2(OH) + OH⁻", "ωB97M-V": 2.5, "PBE0-D3(BJ)": 2.69, "r²SCAN-D4": 2.98, "B2GP-PLYP-D3(BJ)": 2.73, "CCSD(T)": 2.73}, {"member": "e⁻ + ZrCl2(OH)2 → ZrCl2(OH) + OH⁻", "ωB97M-V": 3.67, "PBE0-D3(BJ)": 3.67, "r²SCAN-D4": 3.67, "B2GP-PLYP-D3(BJ)": 3.68, "CCSD(T)": 3.66}, {"member": "e⁻ + HfCl2(OH)2 → HfCl2(OH) + OH⁻", "ωB97M-V": 4.04, "PBE0-D3(BJ)": 4.0, "r²SCAN-D4": 4.01, "B2GP-PLYP-D3(BJ)": 4.03, "CCSD(T)": 3.98}, {"member": "e⁻ + SiCl2(OH)2 → SiCl2(OH) + OH⁻", "ωB97M-V": 3.98, "PBE0-D3(BJ)": 3.84, "r²SCAN-D4": 3.79, "B2GP-PLYP-D3(BJ)": 3.86, "CCSD(T)": 3.93}, {"member": "e⁻ + GeCl2(OH)2 → GeCl2(OH) + OH⁻", "ωB97M-V": 2.5, "PBE0-D3(BJ)": 2.5, "r²SCAN-D4": 2.44, "B2GP-PLYP-D3(BJ)": 2.51, "CCSD(T)": 2.6}, {"member": "e⁻ + SnCl2(OH)2 → SnCl2(OH) + OH⁻", "ωB97M-V": 1.93, "PBE0-D3(BJ)": 1.91, "r²SCAN-D4": 1.86, "B2GP-PLYP-D3(BJ)": 1.88, "CCSD(T)": 2.0}], "agreement": {"margin": 0.05, "all methods": {"on_each_member's_sign": {"agree": 6, "disagree": 0}, "on_each_pair's_order": {"agree": 13, "disagree": 0, "too_close_to_tell": 2}}, "PBE0-D3(BJ) against ωB97M-V": {"on_each_member's_sign": {"agree": 6, "disagree": 0}, "on_each_pair's_order": {"agree": 14, "disagree": 0, "too_close_to_tell": 1}, "mean_difference": -0.00167, "mean_absolute_difference_as_percent_of_the_mean_size": 2.1, "mean_absolute_difference_in_changes_between_members_as_percent_of_their_mean_size": 11.1}, "r²SCAN-D4 against ωB97M-V": {"on_each_member's_sign": {"agree": 6, "disagree": 0}, "on_each_pair's_order": {"agree": 14, "disagree": 0, "too_close_to_tell": 1}, "mean_difference": 0.0217, "mean_absolute_difference_as_percent_of_the_mean_size": 4.5, "mean_absolute_difference_in_changes_between_members_as_percent_of_their_mean_size": 22.2}, "B2GP-PLYP-D3(BJ) against ωB97M-V": {"on_each_member's_sign": {"agree": 6, "disagree": 0}, "on_each_pair's_order": {"agree": 14, "disagree": 0, "too_close_to_tell": 1}, "mean_difference": 0.0117, "mean_absolute_difference_as_percent_of_the_mean_size": 2.3, "mean_absolute_difference_in_changes_between_members_as_percent_of_their_mean_size": 12.1}, "CCSD(T) against ωB97M-V": {"on_each_member's_sign": {"agree": 6, "disagree": 0}, "on_each_pair's_order": {"agree": 13, "disagree": 0, "too_close_to_tell": 2}, "mean_difference": 0.0467, "mean_absolute_difference_as_percent_of_the_mean_size": 2.8, "mean_absolute_difference_in_changes_between_members_as_percent_of_their_mean_size": 12.3}}}, {"quantity": "the threshold at 0 K of dissociative ionisation, in eV", "methods_and_checks": ["A threshold is the least energy that an electron has to bring for the parts at rest, with no barrier or resonance calculated, and a negative one means that the step gives out energy. Single points in PySCF, in a triple-zeta basis with diffuse functions (quadruple zeta for CCSD(T)), on ωB97X-D3(BJ) structures, with a shared spin–orbit shift and, unless the value is vertical, zero-point energy. A member may never have been made. Each ion has the lowest form that any start reached. Other isomers weren't searched for, and may lie lower. The check that follows covers only the members that are marked as within it. On 16 measured thresholds of dissociative ionisation (of halomethanes, three hydrides and three carbonyls), ωB97M-V is off by a mean of 0.25 eV (2.1%), which passes the limit of 3% that was set beforehand, as do its trends."], "members": [{"member": "e⁻ + TiCl2(OH)2 → TiCl2(OH)⁺ + OH + 2 e⁻", "ωB97M-V": 12.88, "PBE0-D3(BJ)": 12.76, "r²SCAN-D4": 12.8, "B2GP-PLYP-D3(BJ)": 12.83, "CCSD(T)": 12.96}, {"member": "e⁻ + ZrCl2(OH)2 → ZrCl2(OH)⁺ + OH + 2 e⁻", "ωB97M-V": 12.78, "PBE0-D3(BJ)": 12.6, "r²SCAN-D4": 12.61, "B2GP-PLYP-D3(BJ)": 12.8, "CCSD(T)": 12.86}, {"member": "e⁻ + HfCl2(OH)2 → HfCl2(OH)⁺ + OH + 2 e⁻", "ωB97M-V": 13.08, "PBE0-D3(BJ)": 12.91, "r²SCAN-D4": 12.98, "B2GP-PLYP-D3(BJ)": 13.1, "CCSD(T)": 13.13}, {"member": "e⁻ + SiCl2(OH)2 → SiCl2(OH)⁺ + OH + 2 e⁻", "ωB97M-V": 13.08, "PBE0-D3(BJ)": 13.02, "r²SCAN-D4": 13.04, "B2GP-PLYP-D3(BJ)": 13.07, "CCSD(T)": 13.19}, {"member": "e⁻ + GeCl2(OH)2 → GeCl2(OH)⁺ + OH + 2 e⁻", "ωB97M-V": 12.45, "PBE0-D3(BJ)": 12.36, "r²SCAN-D4": 12.4, "B2GP-PLYP-D3(BJ)": 12.46, "CCSD(T)": 12.57}, {"member": "e⁻ + SnCl2(OH)2 → SnCl2(OH)⁺ + OH + 2 e⁻", "ωB97M-V": 12.13, "PBE0-D3(BJ)": 12.0, "r²SCAN-D4": 12.06, "B2GP-PLYP-D3(BJ)": 12.1, "CCSD(T)": 12.23}], "agreement": {"margin": 0.05, "all methods": {"on_each_member's_sign": {"agree": 6, "disagree": 0}, "on_each_pair's_order": {"agree": 13, "disagree": 0, "too_close_to_tell": 2}}, "PBE0-D3(BJ) against ωB97M-V": {"on_each_member's_sign": {"agree": 6, "disagree": 0}, "on_each_pair's_order": {"agree": 14, "disagree": 0, "too_close_to_tell": 1}, "mean_difference": -0.125, "mean_absolute_difference_as_percent_of_the_mean_size": 1.0, "mean_absolute_difference_in_changes_between_members_as_percent_of_their_mean_size": 12.6}, "r²SCAN-D4 against ωB97M-V": {"on_each_member's_sign": {"agree": 6, "disagree": 0}, "on_each_pair's_order": {"agree": 14, "disagree": 0, "too_close_to_tell": 1}, "mean_difference": -0.085, "mean_absolute_difference_as_percent_of_the_mean_size": 0.7, "mean_absolute_difference_in_changes_between_members_as_percent_of_their_mean_size": 12.0}, "B2GP-PLYP-D3(BJ) against ωB97M-V": {"on_each_member's_sign": {"agree": 6, "disagree": 0}, "on_each_pair's_order": {"agree": 13, "disagree": 0, "too_close_to_tell": 2}, "mean_difference": -0.00667, "mean_absolute_difference_as_percent_of_the_mean_size": 0.2, "mean_absolute_difference_in_changes_between_members_as_percent_of_their_mean_size": 7.7}, "CCSD(T) against ωB97M-V": {"on_each_member's_sign": {"agree": 6, "disagree": 0}, "on_each_pair's_order": {"agree": 14, "disagree": 0, "too_close_to_tell": 1}, "mean_difference": 0.09, "mean_absolute_difference_as_percent_of_the_mean_size": 0.7, "mean_absolute_difference_in_changes_between_members_as_percent_of_their_mean_size": 6.8}}}, {"quantity": "the threshold at 0 K of dissociative attachment, with the electron on what remains, in eV", "methods_and_checks": ["A threshold is the least energy that an electron has to bring for the parts at rest, with no barrier or resonance calculated, and a negative one means that the step gives out energy. Single points in PySCF, in a triple-zeta basis with diffuse functions (quadruple zeta for CCSD(T)), on ωB97X-D3(BJ) structures, with a shared spin–orbit shift and, unless the value is vertical, zero-point energy. A member may never have been made. Each ion has the lowest form that any start reached. Other isomers weren't searched for, and may lie lower. Thresholds of attachment aren't checked against measurements."], "members": [{"member": "e⁻ + TiCl2(OH)2 → TiCl2(OH)⁻ + OH", "note": "ωB97M-V is 0.47 eV from CCSD(T) for this value, so the main value is unsure. CCSD(T) is unsure, since its triples move it by 0.79 eV for this value. Its own record has more doubts.", "ωB97M-V": 2.75, "PBE0-D3(BJ)": 2.91, "r²SCAN-D4": 3.39, "B2GP-PLYP-D3(BJ)": 3.15, "CCSD(T)": 3.23}, {"member": "e⁻ + ZrCl2(OH)2 → ZrCl2(OH)⁻ + OH", "ωB97M-V": 4.37, "PBE0-D3(BJ)": 4.38, "r²SCAN-D4": 4.47, "B2GP-PLYP-D3(BJ)": 4.44, "CCSD(T)": 4.35}, {"member": "e⁻ + HfCl2(OH)2 → HfCl2(OH)⁻ + OH", "ωB97M-V": 4.7, "PBE0-D3(BJ)": 4.62, "r²SCAN-D4": 4.74, "B2GP-PLYP-D3(BJ)": 4.7, "CCSD(T)": 4.59}, {"member": "e⁻ + SiCl2(OH)2 → SiCl2(OH)⁻ + OH", "ωB97M-V": 3.0, "PBE0-D3(BJ)": 2.98, "r²SCAN-D4": 3.08, "B2GP-PLYP-D3(BJ)": 3.11, "CCSD(T)": 3.14}, {"member": "e⁻ + GeCl2(OH)2 → GeCl2(OH)⁻ + OH", "ωB97M-V": 0.63, "PBE0-D3(BJ)": 0.67, "r²SCAN-D4": 0.67, "B2GP-PLYP-D3(BJ)": 0.76, "CCSD(T)": 0.84}, {"member": "e⁻ + SnCl2(OH)2 → SnCl2(OH)⁻ + OH", "ωB97M-V": -0.18, "PBE0-D3(BJ)": -0.21, "r²SCAN-D4": -0.2, "B2GP-PLYP-D3(BJ)": -0.23, "CCSD(T)": -0.09}], "agreement": {"margin": 0.05, "all methods": {"on_each_member's_sign": {"agree": 6, "disagree": 0}, "on_each_pair's_order": {"agree": 14, "disagree": 1}}, "PBE0-D3(BJ) against ωB97M-V": {"on_each_member's_sign": {"agree": 6, "disagree": 0}, "on_each_pair's_order": {"agree": 15, "disagree": 0}, "mean_difference": 0.0133, "mean_absolute_difference_as_percent_of_the_mean_size": 2.2, "mean_absolute_difference_in_changes_between_members_as_percent_of_their_mean_size": 4.0}, "r²SCAN-D4 against ωB97M-V": {"on_each_member's_sign": {"agree": 6, "disagree": 0}, "on_each_pair's_order": {"agree": 14, "disagree": 1}, "mean_difference": 0.147, "mean_absolute_difference_as_percent_of_the_mean_size": 5.9, "mean_absolute_difference_in_changes_between_members_as_percent_of_their_mean_size": 9.8}, "B2GP-PLYP-D3(BJ) against ωB97M-V": {"on_each_member's_sign": {"agree": 6, "disagree": 0}, "on_each_pair's_order": {"agree": 14, "disagree": 0, "too_close_to_tell": 1}, "mean_difference": 0.11, "mean_absolute_difference_as_percent_of_the_mean_size": 4.9, "mean_absolute_difference_in_changes_between_members_as_percent_of_their_mean_size": 7.5}, "CCSD(T) against ωB97M-V": {"on_each_member's_sign": {"agree": 6, "disagree": 0}, "on_each_pair's_order": {"agree": 14, "disagree": 1}, "mean_difference": 0.132, "mean_absolute_difference_as_percent_of_the_mean_size": 6.7, "mean_absolute_difference_in_changes_between_members_as_percent_of_their_mean_size": 10.3}}}]}